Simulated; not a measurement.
{"formula": "Cs3SrPu2Cl9", "space_group": "P-3m1", "property": "magnetic ground state among collinear orders", "method": {"name": "r²SCAN+rVV10", "program": "dft", "known_error": "On compounds of Ce, Yb and the actinides in our tests, it told rightly whether a magnet has a net moment or is an antiferromagnet in 29 of 41, and gave moments to 30 of 43 that have no magnetic order."}, "notes": ["The moments are spins alone, and a site's is that within a sphere whose radius is about 0.4 of its atom's shortest bond.", "The values with spin–orbit coupling rest on a further run, with no atom moved and the spins started along c. All the others leave it out. A small change in an actinide's spin doesn't show that the coupling matters little.", "The polarisation is averaged over about 0.1 eV.", "A partly filled 5f shell has several states in r²SCAN, and a calculation can end in one that is up to 0.1 eV per atom above the lowest, with another gap and another ranking of the magnetic orders. In our tests, r²SCAN's volumes for metals with moments on plutonium ran from 6% too small to 10% too large. In our tests, r²SCAN put plutonium's dihalides, Pu₂Cl₅ and Pu₂Br₅ 50 to 150 meV per atom below mixtures of the metal and the trihalide. That is doubtful, since a study of the phase diagram of Pu and PuCl₃ found no lower chloride (Los Alamos report LADC-5728).", "The moments on plutonium are the spins alone, without the orbital moment, which opposes the spin and is usually as large or larger. The real moments on plutonium, and their order, may be quite different, and in many such metals they vanish. With five 5f electrons plutonium's real moment is about 1 μB at most, and with six it is zero, so a larger spin here doesn't mean a larger real moment.", "Without a U, r²SCAN+rVV10 can turn an insulating oxide or halide with moments into a metal.", "r²SCAN+rVV10 can give a metal moments that are too large, or that the real one lacks, and can choose the wrong order."], "caution": "Some of these results are doubtful; see the notes after them.", "structure": {"cell": {"a": 7.935, "c": 9.655}, "sites": [["Cs", "1a", 0, 0, 0], ["Cs", "2d", "1/3", "2/3", 0.329], ["Sr", "1b", 0, 0, 0.5], ["Pu", "2d", "1/3", "2/3", 0.8347], ["Cl", "3e", 0.5, 0, 0], ["Cl", "6i", 0.1662, 0.8338, 0.6696]], "relaxed_in": "r²SCAN+rVV10", "starting_structure": "a calculated one from the Alexandria database"}, "values": {"magnetic_order": "ferromagnetic", "kind_of_order_is_decided_in_this_method": false, "net_moment_μB_per_formula_unit": 12.0, "magnetisation_T": 0.27, "site_moments_μB": {"Pu": 5.38}, "spin_polarisation_at_fermi_level_percent": 94, "whole_band_gap_of_the_insulating_spin_eV": 5.79, "with_spin_orbit": {"sizes_of_spin_moments_μB": {"Pu": 5.19}, "net_spin_moment_μB_per_formula_unit": 11.68}, "without_it_on_the_same_k_points": {"sizes_of_spin_moments_μB": {"Pu": 5.38}, "net_spin_moment_μB_per_formula_unit": 12.0}, "list_of_orders": [{"order": "parallel spins", "energy_meV_per_magnetic_atom": 0}, {"order": "spins opposed in none of the Pu–Pu pairs at 5.58 Å and all at 7.92 Å", "energy_meV_per_magnetic_atom": 1.0}, {"order": "spins opposed in 1/3 of the Pu–Pu pairs at 5.58 Å and 1/3 at 7.92 Å", "energy_meV_per_magnetic_atom": 8.4}, {"order": "spins opposed in 1/3 of the Pu–Pu pairs at 5.58 Å and 2/3 at 7.92 Å", "energy_meV_per_magnetic_atom": 8.7}, {"order": "spins opposed in all of the Pu–Pu pairs at 5.58 Å and none at 7.92 Å", "energy_meV_per_magnetic_atom": 22}]}, "ground_state": {"method": "r²SCAN+rVV10", "program": "dft", "energy_above_hull_meV_per_atom": 50}, "notes_on_the_results": {"notes": ["By their coarse meshes of k-points, the list's energies can be several meV off.", "The magnetic order is undecided, since the lowest states are too close to rank with confidence. One of them has opposed spins and no net moment, and the values are for another. The pairs that Cl bridges at over 140° are Pu–Cl–Pu at 5.58 Å (180°).", "This is the lowest state found from eight collinear starts. The list's distances and energies, per Pu, are from rougher runs with fewer k-points, on the structure relaxed from parallel spins. With the full k-points, and relaxed only where that promised a gain, the best other state lies 1.0 meV per Pu higher. The list leaves out further states, from +15.7 up.", "It is a half-metal, with its gap in the minority spin. The polarisation's average reaches an edge of that gap, so the polarisation isn't a half-metal's 100% in the other spin, and the crystal may only be near one. DFT can miss strong correlation in the 5f bands of plutonium, so the real states at the Fermi level may be quite different.", "Spin–orbit coupling takes the ground state's density of states at the Fermi level from 0.04 to 0.29 per eV per atom."]}}